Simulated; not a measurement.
{"series": "On CdF₂(111), a reagent hands one Cl to one Cd atom, and leaves with one of the surface's halogen atoms", "what_changes": "the reagent", "about": "These values are gathered from the members' own records, and the series may have further members that aren't given here. A pair of members is compared in the methods that have both. The methods disagree on it if two put it in opposite orders, each by more than any stated margin, and it's otherwise too close to tell if one is within that margin. Signs are counted likewise. A percentage is null where the mean size is within the margin. Agreement between methods doesn't show that they're right.", "quantities": [{"quantity": "the barrier from the lowest earlier minimum on the surface to the saddle, in eV", "methods_and_checks": ["A model of a step in thermal atomic layer etching. Materials and reagents are varied systematically, so this pair needn't be a known or workable etch. A star marks what is bound to the surface. Each gas is the one written molecule, though some would condense or form dimers, as those of Al and Ga do strongly. Plane-wave PAW DFT on slabs in the DFT code, with no zero-point terms. A learned potential proposed the structures, r²SCAN+rVV10 converged them, and any other method is a single point on those. This sort missed our check against the temperatures at which chlorosilanes begin to exchange Cl for F on fluoride powders, which tests only an order. Over 14 cases, the path's highest point over the free reagent in r²SCAN+rVV10 put 16 of 22 like pairs (73%) in the measured order, where the mark was 75% and chance gives 50%. No other reagent or sort of surface was tested. Si(CH₃)₄, which doesn't react, lay above SiCl₄ on 5 of the 5 fluorides that have both values, where the mark was 5 of 6. No single step's measured barrier was found. RPBE has no dispersion term, so can put a state that dispersion binds, as it does a large adsorbed molecule, far too high. The methods' agreement is therefore also counted without it. A search with twice the effort and another seed led DFT to a highest saddle or a product over 0.1 eV lower in 8 of 28 repeated cases (by up to 1.19 eV), and to another sort of outcome in 3. On bare oxides alone, it found a lower one in 4 of 7. "], "members": [{"member": "AlCl(CH₃)₂", "note": "F* + AlCl(CH₃)₂ → Cl* + AlF(CH₃)₂. Al goes to a bridging F of the same Cd atom. The path rises with no saddle."}, {"member": "BCl₃", "note": "F* + BCl₃ → Cl* + BFCl₂. B goes to a bridging F of the same Cd atom. Another pose relaxed to a reacted state, so there may be an easier way. The B–F bond forms before the path's start. Any barrier on the way into that adduct is unknown. Its own record lists a doubt. Its saddle is very loose, or another motion's.", "r²SCAN+rVV10": 0.17, "HSE06-D3(BJ)": 0.1, "rev-vdW-DF2": 0.08, "RPBE": -0.14, "ωB97M-V": 0.17}, {"member": "SiHCl(CH₃)₂", "note": "F* + SiHCl(CH₃)₂ → Cl* + SiHF(CH₃)₂. Si goes to a bridging F of the same Cd atom.", "r²SCAN+rVV10": 0.22, "HSE06-D3(BJ)": 0.22, "rev-vdW-DF2": 0.27, "RPBE": 0.6, "ωB97M-V": 0.27}, {"member": "TiCl₄", "note": "F* + TiCl₄ → Cl* + TiFCl₃. Ti goes to a bridging F of the same Cd atom. The Ti–F bond is already made at the path's start, and its forming may have a barrier. In r²SCAN+rVV10 this path's own products lie 0.1 eV above the saddle. No path was converged up to one of its minima, so a higher saddle may lie there. Its own record lists a doubt.", "r²SCAN+rVV10": 0.56, "HSE06-D3(BJ)": 0.64, "rev-vdW-DF2": 0.5, "RPBE": 0.42, "ωB97M-V": 0.53}], "agreement": {"margin": 0.03, "all methods but RPBE": {"on_each_member's_sign": {"agree": 3, "disagree": 0}, "on_each_pair's_order": {"agree": 3, "disagree": 0}}, "all methods": {"on_each_member's_sign": {"agree": 2, "disagree": 1}, "on_each_pair's_order": {"agree": 2, "disagree": 1}}, "HSE06-D3(BJ) against r²SCAN+rVV10": {"on_each_member's_sign": {"agree": 3, "disagree": 0}, "on_each_pair's_order": {"agree": 3, "disagree": 0}, "mean_difference": 0.00333, "mean_absolute_difference_as_percent_of_the_mean_size": 15.8, "mean_absolute_difference_in_changes_between_members_as_percent_of_their_mean_size": 38.5}, "rev-vdW-DF2 against r²SCAN+rVV10": {"on_each_member's_sign": {"agree": 3, "disagree": 0}, "on_each_pair's_order": {"agree": 3, "disagree": 0}, "mean_difference": -0.0333, "mean_absolute_difference_as_percent_of_the_mean_size": 21.1, "mean_absolute_difference_in_changes_between_members_as_percent_of_their_mean_size": 35.9}, "ωB97M-V against r²SCAN+rVV10": {"on_each_member's_sign": {"agree": 3, "disagree": 0}, "on_each_pair's_order": {"agree": 3, "disagree": 0}, "mean_difference": 0.00667, "mean_absolute_difference_as_percent_of_the_mean_size": 8.4, "mean_absolute_difference_in_changes_between_members_as_percent_of_their_mean_size": 20.5}, "RPBE against r²SCAN+rVV10": {"on_each_member's_sign": {"agree": 2, "disagree": 1}, "on_each_pair's_order": {"agree": 2, "disagree": 1}, "mean_difference": -0.0233, "mean_absolute_difference_as_percent_of_the_mean_size": 87.4, "mean_absolute_difference_in_changes_between_members_as_percent_of_their_mean_size": 176.9}}}, {"quantity": "the largest rise on the whole way from the reactants to the products, any desorption included, in eV", "methods_and_checks": ["A model of a step in thermal atomic layer etching. Materials and reagents are varied systematically, so this pair needn't be a known or workable etch. A star marks what is bound to the surface. Each gas is the one written molecule, though some would condense or form dimers, as those of Al and Ga do strongly. Plane-wave PAW DFT on slabs in the DFT code, with no zero-point terms. A learned potential proposed the structures, r²SCAN+rVV10 converged them, and any other method is a single point on those. This sort missed our check against the temperatures at which chlorosilanes begin to exchange Cl for F on fluoride powders, which tests only an order. Over 14 cases, the path's highest point over the free reagent in r²SCAN+rVV10 put 16 of 22 like pairs (73%) in the measured order, where the mark was 75% and chance gives 50%. No other reagent or sort of surface was tested. Si(CH₃)₄, which doesn't react, lay above SiCl₄ on 5 of the 5 fluorides that have both values, where the mark was 5 of 6. No single step's measured barrier was found. RPBE has no dispersion term, so can put a state that dispersion binds, as it does a large adsorbed molecule, far too high. The methods' agreement is therefore also counted without it. A search with twice the effort and another seed led DFT to a highest saddle or a product over 0.1 eV lower in 8 of 28 repeated cases (by up to 1.19 eV), and to another sort of outcome in 3. On bare oxides alone, it found a lower one in 4 of 7. "], "members": [{"member": "AlCl(CH₃)₂", "note": "F* + AlCl(CH₃)₂ → Cl* + AlF(CH₃)₂. Al goes to a bridging F of the same Cd atom. In r²SCAN+rVV10 it is the leaving molecule's desorption (with any later settling of the surface), after the exchange, from the most strongly bound state that a separate search found, into which no path was calculated. Along the path alone it's 1.07 eV. No saddle was found on its path.", "r²SCAN+rVV10": 2.04, "HSE06-D3(BJ)": 1.99, "rev-vdW-DF2": 1.66, "RPBE": 0.85, "ωB97M-V": 1.92}, {"member": "BCl₃", "note": "F* + BCl₃ → Cl* + BFCl₂. B goes to a bridging F of the same Cd atom. Another pose relaxed to a reacted state, so there may be an easier way. The B–F bond forms before the path's start. Any barrier on the way into that adduct is unknown. In r²SCAN+rVV10 it is the leaving molecule's desorption (with any later settling of the surface), after the exchange, from the most strongly bound state that a separate search found, into which no path was calculated. Along the path alone it's 0.33 eV. Its own record lists a doubt.", "r²SCAN+rVV10": 1.59, "HSE06-D3(BJ)": 1.64, "rev-vdW-DF2": 1.29, "RPBE": 0.41, "ωB97M-V": 1.48}, {"member": "SiHCl(CH₃)₂", "note": "F* + SiHCl(CH₃)₂ → Cl* + SiHF(CH₃)₂. Si goes to a bridging F of the same Cd atom. In r²SCAN+rVV10 it is the leaving molecule's desorption (with any later settling of the surface), after the exchange, from the most strongly bound state that a separate search found, into which no path was calculated. Along the path alone it's 0.47 eV.", "r²SCAN+rVV10": 0.59, "HSE06-D3(BJ)": 0.53, "rev-vdW-DF2": 0.4, "RPBE": 0.93, "ωB97M-V": 0.54}, {"member": "TiCl₄", "note": "F* + TiCl₄ → Cl* + TiFCl₃. Ti goes to a bridging F of the same Cd atom. The Ti–F bond is already made at the path's start, and its forming may have a barrier. In r²SCAN+rVV10 this path's own products lie 0.1 eV above the saddle. No path was converged up to one of its minima, so a higher saddle may lie there. In r²SCAN+rVV10 it is the leaving molecule's desorption (with any later settling of the surface), after the exchange, from the most strongly bound state that a separate search found, into which no path was calculated. Along the path alone it's 1.22 eV. Its own record lists a doubt. ", "HSE06-D3(BJ)": 1.34, "rev-vdW-DF2": 0.96, "RPBE": 0.56, "ωB97M-V": 1.29}]}, {"quantity": "the saddle's energy from the gas, in eV", "methods_and_checks": ["A model of a step in thermal atomic layer etching. Materials and reagents are varied systematically, so this pair needn't be a known or workable etch. A star marks what is bound to the surface. Each gas is the one written molecule, though some would condense or form dimers, as those of Al and Ga do strongly. Plane-wave PAW DFT on slabs in the DFT code, with no zero-point terms. A learned potential proposed the structures, r²SCAN+rVV10 converged them, and any other method is a single point on those. This sort missed our check against the temperatures at which chlorosilanes begin to exchange Cl for F on fluoride powders, which tests only an order. Over 14 cases, the path's highest point over the free reagent in r²SCAN+rVV10 put 16 of 22 like pairs (73%) in the measured order, where the mark was 75% and chance gives 50%. No other reagent or sort of surface was tested. Si(CH₃)₄, which doesn't react, lay above SiCl₄ on 5 of the 5 fluorides that have both values, where the mark was 5 of 6. No single step's measured barrier was found. RPBE has no dispersion term, so can put a state that dispersion binds, as it does a large adsorbed molecule, far too high. The methods' agreement is therefore also counted without it. A search with twice the effort and another seed led DFT to a highest saddle or a product over 0.1 eV lower in 8 of 28 repeated cases (by up to 1.19 eV), and to another sort of outcome in 3. On bare oxides alone, it found a lower one in 4 of 7. "], "members": [{"member": "AlCl(CH₃)₂", "note": "F* + AlCl(CH₃)₂ → Cl* + AlF(CH₃)₂. Al goes to a bridging F of the same Cd atom. The path rises with no saddle."}, {"member": "BCl₃", "note": "F* + BCl₃ → Cl* + BFCl₂. B goes to a bridging F of the same Cd atom. Another pose relaxed to a reacted state, so there may be an easier way. The B–F bond forms before the path's start. Any barrier on the way into that adduct is unknown. Its own record lists a doubt. Its saddle is very loose, or another motion's.", "r²SCAN+rVV10": -1.45, "HSE06-D3(BJ)": -1.48, "rev-vdW-DF2": -1.15, "RPBE": -0.2, "ωB97M-V": -1.39}, {"member": "SiHCl(CH₃)₂", "note": "F* + SiHCl(CH₃)₂ → Cl* + SiHF(CH₃)₂. Si goes to a bridging F of the same Cd atom.", "r²SCAN+rVV10": -0.35, "HSE06-D3(BJ)": -0.33, "rev-vdW-DF2": -0.14, "RPBE": 0.93, "ωB97M-V": -0.24}, {"member": "TiCl₄", "note": "F* + TiCl₄ → Cl* + TiFCl₃. Ti goes to a bridging F of the same Cd atom. The Ti–F bond is already made at the path's start, and its forming may have a barrier. In r²SCAN+rVV10 this path's own products lie 0.1 eV above the saddle. No path was converged up to one of its minima, so a higher saddle may lie there. Its own record lists a doubt.", "r²SCAN+rVV10": -1.11, "HSE06-D3(BJ)": -1.11, "rev-vdW-DF2": -0.71, "RPBE": 0.56, "ωB97M-V": -1.02}], "agreement": {"margin": 0.03, "all methods but RPBE": {"on_each_member's_sign": {"agree": 3, "disagree": 0}, "on_each_pair's_order": {"agree": 3, "disagree": 0}}, "all methods": {"on_each_member's_sign": {"agree": 1, "disagree": 2}, "on_each_pair's_order": {"agree": 3, "disagree": 0}}, "HSE06-D3(BJ) against r²SCAN+rVV10": {"on_each_member's_sign": {"agree": 3, "disagree": 0}, "on_each_pair's_order": {"agree": 3, "disagree": 0}, "mean_difference": -0.00333, "mean_absolute_difference_as_percent_of_the_mean_size": 1.7, "mean_absolute_difference_in_changes_between_members_as_percent_of_their_mean_size": 4.5}, "rev-vdW-DF2 against r²SCAN+rVV10": {"on_each_member's_sign": {"agree": 3, "disagree": 0}, "on_each_pair's_order": {"agree": 3, "disagree": 0}, "mean_difference": 0.303, "mean_absolute_difference_as_percent_of_the_mean_size": 31.3, "mean_absolute_difference_in_changes_between_members_as_percent_of_their_mean_size": 17.3}, "ωB97M-V against r²SCAN+rVV10": {"on_each_member's_sign": {"agree": 3, "disagree": 0}, "on_each_pair's_order": {"agree": 3, "disagree": 0}, "mean_difference": 0.0867, "mean_absolute_difference_as_percent_of_the_mean_size": 8.9, "mean_absolute_difference_in_changes_between_members_as_percent_of_their_mean_size": 4.5}, "RPBE against r²SCAN+rVV10": {"on_each_member's_sign": {"agree": 1, "disagree": 2}, "on_each_pair's_order": {"agree": 3, "disagree": 0}, "mean_difference": 1.4, "mean_absolute_difference_as_percent_of_the_mean_size": 144.3, "mean_absolute_difference_in_changes_between_members_as_percent_of_their_mean_size": 38.2}}}, {"quantity": "the adsorption energy, in eV", "methods_and_checks": ["A model of a step in thermal atomic layer etching. Materials and reagents are varied systematically, so this pair needn't be a known or workable etch. A star marks what is bound to the surface. Each gas is the one written molecule, though some would condense or form dimers, as those of Al and Ga do strongly. Plane-wave PAW DFT on slabs in the DFT code, with no zero-point terms. A learned potential proposed the structures, r²SCAN+rVV10 converged them, and any other method is a single point on those. This sort missed our check against the temperatures at which chlorosilanes begin to exchange Cl for F on fluoride powders, which tests only an order. Over 14 cases, the path's highest point over the free reagent in r²SCAN+rVV10 put 16 of 22 like pairs (73%) in the measured order, where the mark was 75% and chance gives 50%. No other reagent or sort of surface was tested. Si(CH₃)₄, which doesn't react, lay above SiCl₄ on 5 of the 5 fluorides that have both values, where the mark was 5 of 6. No single step's measured barrier was found. RPBE has no dispersion term, so can put a state that dispersion binds, as it does a large adsorbed molecule, far too high. The methods' agreement is therefore also counted without it. A search with twice the effort and another seed led DFT to a highest saddle or a product over 0.1 eV lower in 8 of 28 repeated cases (by up to 1.19 eV), and to another sort of outcome in 3. On bare oxides alone, it found a lower one in 4 of 7. "], "members": [{"member": "AlCl(CH₃)₂", "note": "F* + AlCl(CH₃)₂ → Cl* + AlF(CH₃)₂. The gas is bound as an adduct, by its Al to the surface's F.", "r²SCAN+rVV10": -2.06, "HSE06-D3(BJ)": -2.06, "rev-vdW-DF2": -1.71, "RPBE": -0.74, "ωB97M-V": -1.96}, {"member": "BCl₃", "note": "F* + BCl₃ → Cl* + BFCl₂. The gas is bound as an adduct, by its B to the surface's F. Its own record lists a doubt.", "r²SCAN+rVV10": -1.62, "HSE06-D3(BJ)": -1.58, "rev-vdW-DF2": -1.23, "RPBE": -0.06, "ωB97M-V": -1.56}, {"member": "SiHCl(CH₃)₂", "note": "F* + SiHCl(CH₃)₂ → Cl* + SiHF(CH₃)₂.", "r²SCAN+rVV10": -0.57, "HSE06-D3(BJ)": -0.55, "rev-vdW-DF2": -0.41, "RPBE": 0.33, "ωB97M-V": -0.51}, {"member": "TiCl₄", "note": "F* + TiCl₄ → Cl* + TiFCl₃. The gas is bound as an adduct, by its Ti to the surface's F. Its own record lists a doubt.", "r²SCAN+rVV10": -1.67, "HSE06-D3(BJ)": -1.75, "rev-vdW-DF2": -1.21, "RPBE": 0.14, "ωB97M-V": -1.55}], "agreement": {"margin": 0.03, "all methods but RPBE": {"on_each_member's_sign": {"agree": 4, "disagree": 0}, "on_each_pair's_order": {"agree": 5, "disagree": 0, "too_close_to_tell": 1}}, "all methods": {"on_each_member's_sign": {"agree": 2, "disagree": 2}, "on_each_pair's_order": {"agree": 5, "disagree": 1}}, "HSE06-D3(BJ) against r²SCAN+rVV10": {"on_each_member's_sign": {"agree": 4, "disagree": 0}, "on_each_pair's_order": {"agree": 6, "disagree": 0}, "mean_difference": -0.005, "mean_absolute_difference_as_percent_of_the_mean_size": 2.4, "mean_absolute_difference_in_changes_between_members_as_percent_of_their_mean_size": 8.4}, "rev-vdW-DF2 against r²SCAN+rVV10": {"on_each_member's_sign": {"agree": 4, "disagree": 0}, "on_each_pair's_order": {"agree": 5, "disagree": 0, "too_close_to_tell": 1}, "mean_difference": 0.34, "mean_absolute_difference_as_percent_of_the_mean_size": 23.0, "mean_absolute_difference_in_changes_between_members_as_percent_of_their_mean_size": 20.8}, "ωB97M-V against r²SCAN+rVV10": {"on_each_member's_sign": {"agree": 4, "disagree": 0}, "on_each_pair's_order": {"agree": 5, "disagree": 0, "too_close_to_tell": 1}, "mean_difference": 0.085, "mean_absolute_difference_as_percent_of_the_mean_size": 5.7, "mean_absolute_difference_in_changes_between_members_as_percent_of_their_mean_size": 4.9}, "RPBE against r²SCAN+rVV10": {"on_each_member's_sign": {"agree": 2, "disagree": 2}, "on_each_pair's_order": {"agree": 5, "disagree": 1}, "mean_difference": 1.4, "mean_absolute_difference_as_percent_of_the_mean_size": 94.4, "mean_absolute_difference_in_changes_between_members_as_percent_of_their_mean_size": 65.7}}}, {"quantity": "the reaction energy, in eV", "methods_and_checks": ["A model of a step in thermal atomic layer etching. Materials and reagents are varied systematically, so this pair needn't be a known or workable etch. A star marks what is bound to the surface. Each gas is the one written molecule, though some would condense or form dimers, as those of Al and Ga do strongly. Plane-wave PAW DFT on slabs in the DFT code, with no zero-point terms. A learned potential proposed the structures, r²SCAN+rVV10 converged them, and any other method is a single point on those. This sort missed our check against the temperatures at which chlorosilanes begin to exchange Cl for F on fluoride powders, which tests only an order. Over 14 cases, the path's highest point over the free reagent in r²SCAN+rVV10 put 16 of 22 like pairs (73%) in the measured order, where the mark was 75% and chance gives 50%. No other reagent or sort of surface was tested. Si(CH₃)₄, which doesn't react, lay above SiCl₄ on 5 of the 5 fluorides that have both values, where the mark was 5 of 6. No single step's measured barrier was found. RPBE has no dispersion term, so can put a state that dispersion binds, as it does a large adsorbed molecule, far too high. The methods' agreement is therefore also counted without it. A search with twice the effort and another seed led DFT to a highest saddle or a product over 0.1 eV lower in 8 of 28 repeated cases (by up to 1.19 eV), and to another sort of outcome in 3. On bare oxides alone, it found a lower one in 4 of 7. "], "members": [{"member": "AlCl(CH₃)₂", "note": "F* + AlCl(CH₃)₂ → Cl* + AlF(CH₃)₂.", "r²SCAN+rVV10": -0.98, "HSE06-D3(BJ)": -1.06, "rev-vdW-DF2": -0.98, "RPBE": -0.74, "ωB97M-V": -0.98}, {"member": "BCl₃", "note": "F* + BCl₃ → Cl* + BFCl₂. Its own record lists a doubt.", "r²SCAN+rVV10": -1.37, "HSE06-D3(BJ)": -1.45, "rev-vdW-DF2": -1.29, "RPBE": -1.07, "ωB97M-V": -1.38}, {"member": "SiHCl(CH₃)₂", "note": "F* + SiHCl(CH₃)₂ → Cl* + SiHF(CH₃)₂.", "r²SCAN+rVV10": -1.16, "HSE06-D3(BJ)": -1.21, "rev-vdW-DF2": -1.09, "RPBE": -0.86, "ωB97M-V": -1.15}, {"member": "TiCl₄", "note": "F* + TiCl₄ → Cl* + TiFCl₃. Its own record lists a doubt.", "r²SCAN+rVV10": -0.98, "HSE06-D3(BJ)": -1.05, "rev-vdW-DF2": -0.94, "RPBE": -0.77, "ωB97M-V": -1.0}], "agreement": {"margin": 0.03, "all methods but RPBE": {"on_each_member's_sign": {"agree": 4, "disagree": 0}, "on_each_pair's_order": {"agree": 5, "disagree": 0, "too_close_to_tell": 1}}, "all methods": {"on_each_member's_sign": {"agree": 4, "disagree": 0}, "on_each_pair's_order": {"agree": 5, "disagree": 0, "too_close_to_tell": 1}}, "HSE06-D3(BJ) against r²SCAN+rVV10": {"on_each_member's_sign": {"agree": 4, "disagree": 0}, "on_each_pair's_order": {"agree": 5, "disagree": 0, "too_close_to_tell": 1}, "mean_difference": -0.07, "mean_absolute_difference_as_percent_of_the_mean_size": 6.2, "mean_absolute_difference_in_changes_between_members_as_percent_of_their_mean_size": 7.4}, "rev-vdW-DF2 against r²SCAN+rVV10": {"on_each_member's_sign": {"agree": 4, "disagree": 0}, "on_each_pair's_order": {"agree": 5, "disagree": 0, "too_close_to_tell": 1}, "mean_difference": 0.0475, "mean_absolute_difference_as_percent_of_the_mean_size": 4.2, "mean_absolute_difference_in_changes_between_members_as_percent_of_their_mean_size": 20.0}, "ωB97M-V against r²SCAN+rVV10": {"on_each_member's_sign": {"agree": 4, "disagree": 0}, "on_each_pair's_order": {"agree": 5, "disagree": 0, "too_close_to_tell": 1}, "mean_difference": -0.005, "mean_absolute_difference_as_percent_of_the_mean_size": 0.9, "mean_absolute_difference_in_changes_between_members_as_percent_of_their_mean_size": 7.4}, "RPBE against r²SCAN+rVV10": {"on_each_member's_sign": {"agree": 4, "disagree": 0}, "on_each_pair's_order": {"agree": 5, "disagree": 0, "too_close_to_tell": 1}, "mean_difference": 0.262, "mean_absolute_difference_as_percent_of_the_mean_size": 23.4, "mean_absolute_difference_in_changes_between_members_as_percent_of_their_mean_size": 24.4}}}]}